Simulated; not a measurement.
{"formula": "Y3Sc4", "space_group": "Immm", "property": "plasma frequency and Fermi velocity", "method": {"name": "r²SCAN", "program": "The DFT code and BoltzTraP2 26.3.1", "known_error": "In our tests on 28 metals, its plasma frequencies missed the measured ones by 13% in the median and were mostly too high, most of all in the magnets Fe and FeSn, at 1.7 and 2.6 times the measured."}, "notes": ["BoltzTraP2 interpolated the bands from 2960 irreducible k-points. The sums over the Fermi surface are at 300 K, without spin–orbit coupling. The plasma frequency is Drude's, unscreened. All electrons are taken to have one mean free path λ, which isn't calculated. Correlations that make electrons heavier are left out.", "These are the figures of the magnetic order that is given, and can change much with that order."], "caution": "The crystal's structure or ground state is in some doubt; see the notes after the results.", "structure": {"cell": {"a": 3.48, "b": 4.666, "c": 24.693}, "sites": [["Y", "2a", 0, 0, 0], ["Y", "4i", 0, 0, 0.1445], ["Sc", "4i", 0, 0, 0.2817], ["Sc", "4i", 0, 0, 0.4281]], "relaxed_in": "r²SCAN", "starting_structure": "a calculated one from the Alexandria database"}, "values": {"plasma_frequency_eV": 1.9, "rms_fermi_velocity_1e5_m_per_s": 1.99, "resistivity_times_mean_free_path_1e-16_ohm_m2": 29.5, "lowest_plasma_frequency_eV": 1.46, "highest_plasma_frequency_eV": 2.09, "resistivity_times_mean_free_path_along_best_axis_1e-16_ohm_m2": 24.1, "resistivity_times_mean_free_path_along_worst_axis_1e-16_ohm_m2": 51.6}, "ground_state": {"method": "r²SCAN", "program": "dft", "energy_above_hull_meV_per_atom": 98, "magnetic_order": "antiferromagnetic"}, "notes_on_the_results": {"notes": ["The plasma frequency is 2.09 eV along b, 2.08 along a and 1.46 along c, with a root mean square of 1.90. On their own k-mesh, these sums have 1.00 states per eV and atom at the Fermi level.", "The resistivity times λ is 24.1 × 10⁻¹⁶ Ω m² along b, 24.4 along a and 51.6 along c, with a harmonic mean of 29.5.", "The remaining notes are on the crystal's structure and ground state.", "DFT often gives a metal weak moments that the real one lacks, so this one's may not be real."]}, "run_times": {"this_property": ["r²SCAN single point with band energies, 14 runs (14 atoms, 324 k-points, spin-polarised): from 56 s (bands at 153 k-points) to 2.8 min (bands at 320 k-points) on 16 vCPUs (AMD EPYC), summing to 28 min.", "BoltzTraP2, band interpolation and Boltzmann transport, 5 runs (14 atoms, 28 bands): from 6 s (64 irreducible k-points) to 82 s (2,960 irreducible k-points) on 4 vCPUs (AMD EPYC), summing to 2.0 min.", "Together these used 7.6 vCPU-hours."]}}